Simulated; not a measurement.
{"material": "amorphous Ge₁₇Sb₁₃As₉Se₆₁", "family": "selector and phase-change alloys", "design": {"base": "Se", "second": "Ge", "second_percent": 17, "third": "As", "third_percent": 9, "fourth": "Sb", "fourth_percent": 13}, "nominal_atomic_percent": {"As": 9.0, "Ge": 17.0, "Sb": 13.0, "Se": 61.0}, "method": "One cell of this glass, which learned potentials quenched from the melt and DFT then relaxed. One cell's values scatter about the glass's. The melts were cooled under a load, which was chosen to bring six trial glasses near their measured densities. So fast a quench leaves more disorder than a real glass has, and the composition may really crystallise or unmix. VASP then calculated the cells in r²SCAN+rVV10 at one k-point, without spin. A cell counts as relaxed if no force is over 0.15 eV/Å. A learned potential proposes how the ions follow a strain or a field, and directions in which it slides are pinned. That can leave one cell's modulus a fifth too high. The moduli are Voigt's averages, an upper bound. Neighbours are counted within 0.4 Å of the sum of their covalent radii but not across four-membered rings, and their means are over the atoms. The mean bond length averages each kind of bond's median. The formation energy is from the elements' crystals and molecules, whose runs had their own cutoff and k-meshes, with no correction. The electrons' responses are plain r²SCAN's. The spectrum is of independent electrons on a finer mesh, with the empty bands raised by HSE06's shift. Tauc's line is fitted where α is 100,000 to 400,000 per cm. The index is at 1550 nm, from that spectrum alone. The index leaves out the defects' absorption, below the Tauc gap or under 0.25 eV in r²SCAN. A nearly gapless cell's index can be a fifth from the others'.", "check_against_measurements": {"summary": "Against measurements on chalcogenide films and glasses, this method's mean error, and its root-mean-square error in a change, were: density 3% low and 4% (32 cases, and 1 with no value); Young's modulus 14% low and 20% (32 cases); index 7% high and 11% (18 cases); dielectric constant κ 4% high and 24% (8 cases, and 2 with no value); Tauc gap 22% low and 29% (27 cases). Over amorphous materials of all sorts, they were 1% high and 2% for 50 bond lengths, and 1% high and 13% for 53 coordination numbers. Between like materials the Tauc gap did no better than predicting no change. There were too few cases to judge dielectric constant κ. No formation energy or thermal conductivity was compared.", "properties": {"density": {"bar": "met", "least_change_taken_as_resolved": "10%"}, "Young's modulus": {"bar": "missed, with an error in a change of 20%, against a bar of 13% and 44% for predicting no change", "least_change_taken_as_resolved": "22%"}, "refractive index": {"bar": "missed, with an error in a change of 11%, against a bar of 3.5% and 22% for predicting no change", "least_change_taken_as_resolved": "13%"}, "mean bond length": {"bar": "missed, with an error in a change of 2.7% among films, against a bar of 2% and 22% for predicting no change", "least_change_taken_as_resolved": "4%"}, "mean coordination number": {"bar": "missed, with an error in a change of 13% (15% among films), against a bar of 10% and 69% for predicting no change", "least_change_taken_as_resolved": "17%"}}, "failed": {"Tauc gap, between like materials": "an error in a change of 29%, against a bar of 9% and 24% for predicting no change"}}, "atoms_in_the_cell": {"As": 9, "Ge": 17, "Sb": 13, "Se": 61}, "density_g_per_cm3": 4.592, "youngs_modulus_gpa": 17.972, "mean_coordination": 2.56, "mean_bond_length_angstrom": 2.472, "formation_energy_ev_per_atom": -0.163, "static_dielectric_constant": 13.587, "refractive_index": 2.808, "tauc_gap_ev": 1.546, "bulk_modulus_gpa": 13.262, "shear_modulus_gpa": 7.053, "electronic_dielectric_constant": 7.642, "hse06_gap_between_levels_at_gamma_ev": 1.274, "failures": [], "structure_from_the_learned_potential": {"cubic_cell_side_angstrom": 14.421, "positions_angstrom": {"As": [[9.106, 2.667, 8.274], [12.6, 5.182, 4.043], [5.598, 14.287, 1.926], [11.039, 13.293, 4.216], [10.931, 2.386, 5.086], [10.326, 6.603, 6.579], [3.762, 8.628, 1.69], [14.348, 9.611, 0.302], [7.156, 5.012, 2.251]], "Ge": [[11.239, 10.743, 1.767], [4.438, 9.88, 12.902], [3.133, 6.959, 4.664], [8.919, 13.565, 8.116], [11.009, 0.683, 10.416], [13.552, 6.958, 13.154], [10.18, 10.315, 6.993], [3.686, 3.718, 10.69], [6.642, 2.112, 1.561], [2.344, 1.858, 6.538], [8.904, 6.144, 10.825], [3.258, 4.119, 7.145], [9.734, 6.699, 13.708], [7.39, 4.519, 7.945], [12.737, 0.367, 12.946], [1.458, 13.461, 7.644], [2.719, 10.764, 9.758]], "Sb": [[6.881, 7.228, 4.028], [5.612, 0.962, 10.235], [8.065, 9.935, 0.953], [1.011, 14.012, 1.331], [3.579, 13.748, 4.442], [9.532, 14.262, 0.905], [6.765, 10.647, 9.486], [12.369, 7.159, 10.019], [13.863, 1.98, 2.13], [3.517, 13.569, 12.665], [3.08, 10.45, 5.945], [1.275, 2.754, 13.262], [13.384, 9.909, 7.848]], "Se": [[9.342, 0.435, 3.438], [3.749, 14.305, 7.123], [0.326, 1.104, 7.558], [2.728, 5.226, 9.141], [8.569, 11.998, 6.405], [4.629, 12.151, 9.607], [6.029, 3.48, 10.747], [3.993, 11.648, 0.02], [12.079, 1.859, 0.235], [12.535, 3.969, 6.136], [8.193, 5.107, 12.837], [1.059, 12.501, 9.765], [5.078, 7.307, 5.955], [11.114, 10.309, 9.161], [2.937, 1.011, 0.121], [7.66, 0.978, 7.283], [12.773, 8.974, 2.023], [11.138, 7.073, 4.389], [2.451, 1.685, 4.142], [12.109, 10.474, 5.647], [11.817, 5.596, 14.079], [12.586, 0.585, 4.906], [0.855, 7.38, 0.312], [8.163, 12.718, 10.224], [9.159, 7.569, 1.391], [2.969, 1.485, 10.31], [5.5, 3.498, 6.768], [10.206, 10.884, 14.075], [12.404, 12.775, 2.284], [1.674, 8.869, 4.504], [1.857, 5.169, 5.527], [9.34, 10.566, 3.189], [7.083, 6.477, 9.301], [8.77, 8.48, 6.629], [8.527, 5.118, 5.869], [2.44, 9.429, 11.672], [0.913, 3.888, 1.084], [6.598, 9.715, 11.897], [5.683, 9.382, 2.982], [2.988, 4.59, 12.766], [5.406, 4.018, 0.883], [4.859, 7.885, 14.114], [7.252, 3.056, 3.649], [9.032, 2.027, 10.599], [13.092, 1.666, 10.954], [6.089, 14.207, 4.297], [0.937, 12.037, 5.835], [10.76, 5.082, 9.783], [13.479, 7.301, 7.677], [5.903, 0.076, 12.642], [13.043, 9.234, 12.703], [8.478, 2.045, 0.067], [14.412, 13.2, 13.506], [3.512, 6.363, 2.427], [14.329, 5.887, 11.194], [11.206, 14.216, 8.237], [7.233, 12.946, 0.868], [9.695, 8.177, 11.825], [2.536, 9.118, 8.102], [11.012, 3.648, 3.035], [10.853, 13.533, 12.172]]}}, "structure_relaxed_by_dft": {"cubic_cell_side_angstrom": 14.43, "positions_angstrom": {"As": [[8.997, 2.599, 8.213], [12.602, 5.134, 3.937], [5.716, 14.328, 1.445], [11.017, 13.225, 4.274], [10.942, 2.31, 5.057], [10.513, 6.386, 6.57], [3.869, 8.695, 1.746], [14.348, 9.495, 0.333], [7.4, 4.971, 2.557]], "Ge": [[11.217, 10.709, 1.76], [4.442, 9.855, 12.864], [3.262, 7.13, 4.797], [8.906, 13.473, 8.095], [10.882, 0.755, 10.458], [13.466, 6.876, 13.168], [10.364, 10.254, 7.063], [3.532, 3.846, 10.876], [6.712, 2.225, 1.452], [2.352, 1.778, 6.6], [8.861, 6.201, 10.693], [3.174, 4.098, 7.216], [9.607, 6.786, 13.607], [7.351, 4.492, 7.838], [12.828, 0.307, 12.839], [1.406, 13.573, 7.824], [2.652, 10.79, 9.809]], "Sb": [[7.036, 7.326, 4.16], [5.429, 1.149, 10.183], [7.981, 10.057, 0.938], [1.171, 13.751, 1.274], [3.228, 13.569, 3.777], [9.802, 0.062, 0.947], [6.623, 10.652, 9.429], [12.377, 7.145, 9.978], [14.02, 1.687, 2.248], [3.553, 13.585, 12.627], [3.097, 10.916, 5.925], [1.203, 2.756, 13.455], [13.582, 9.942, 7.778]], "Se": [[9.337, 0.424, 3.533], [3.641, 14.308, 7.396], [0.294, 1.216, 7.701], [2.631, 5.269, 9.19], [8.638, 11.824, 6.434], [4.56, 12.198, 9.855], [5.868, 3.589, 10.941], [4.175, 11.673, 14.378], [12.446, 1.882, 0.135], [12.623, 3.939, 6.033], [8.083, 5.206, 12.696], [0.945, 12.488, 9.895], [5.227, 7.388, 6.075], [11.385, 10.523, 9.173], [2.933, 0.946, 0.139], [7.586, 0.841, 7.256], [12.722, 8.897, 2.017], [11.044, 6.971, 4.307], [2.375, 1.564, 4.213], [12.207, 10.414, 5.604], [11.633, 5.568, 13.986], [12.579, 0.472, 5.055], [0.735, 7.208, 0.38], [8.184, 12.584, 10.192], [8.967, 7.591, 1.277], [2.795, 1.616, 10.518], [5.423, 3.389, 6.923], [10.218, 10.877, 14.074], [12.419, 12.709, 2.353], [1.857, 9.098, 4.533], [1.926, 5.314, 5.566], [9.311, 10.556, 3.177], [6.998, 6.428, 9.194], [9.041, 8.316, 7.021], [8.54, 5.061, 5.821], [2.416, 9.389, 11.698], [1.025, 3.712, 1.385], [6.564, 9.594, 11.805], [5.806, 9.449, 3.042], [2.873, 4.681, 12.982], [5.825, 4.392, 0.819], [4.902, 7.906, 14.145], [6.869, 2.907, 3.738], [8.884, 2.075, 10.573], [12.986, 1.75, 10.912], [5.783, 13.969, 3.802], [0.787, 12.175, 5.992], [10.708, 5.12, 9.628], [13.417, 7.261, 7.625], [5.926, 0.119, 12.523], [13.075, 9.174, 12.706], [8.755, 2.29, 0.218], [0.028, 13.134, 13.304], [3.651, 6.454, 2.566], [14.266, 5.805, 11.207], [11.132, 14.295, 8.269], [7.591, 13.115, 0.602], [9.668, 8.244, 11.689], [2.63, 9.291, 8.044], [11.087, 3.478, 2.958], [10.779, 13.621, 12.226]]}}, "run_times": ["melt and quench on a learned NEP in LAMMPS, and an anneal on PET-MAD-S 1.6, 6 runs (100 atoms): 761 to 852 s each on 4 vCPUs (Intel Xeon).", "r²SCAN+rVV10 relaxation in VASP, 6 runs (100 atoms): 706 to 2,463 s each on 16 vCPUs (AMD EPYC, Intel Xeon).", "r²SCAN response to a field in VASP, 4 runs (100 atoms): 1,384 to 2,588 s each on 16 vCPUs (AMD EPYC, Intel Xeon).", "r²SCAN+rVV10 force constants in VASP, 4 runs (100 atoms): 590 to 664 s each on 16 vCPUs (AMD EPYC, Intel Xeon).", "r²SCAN+rVV10 elastic constants in VASP, 6 runs (100 atoms): 673 to 2,272 s each on 16 vCPUs (AMD EPYC, Intel Xeon).", "HSE06 levels in VASP, 4 runs (100 atoms): 214 to 247 s each on 16 vCPUs (AMD EPYC, Intel Xeon).", "r²SCAN optical spectrum in VASP, 4 runs (100 atoms): 505 to 663 s each on 16 vCPUs (AMD EPYC, Intel Xeon)."]}